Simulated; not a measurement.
{"formula": "KY3Ag2Se6", "space_group": "C2/m", "property": "effective masses", "method": {"name": "r²SCAN+rVV10 without spin–orbit coupling or phonons, as the bare bands' conductivity masses, averaged over each edge's carriers at 300 K", "program": "The DFT code and BoltzTraP2 26.3.1", "known_error": "In our tests against HSE06 with spin–orbit coupling, r²SCAN's mean masses were 8% off for the electrons of 12 semiconductors and 13% off for the holes of nine, which were mostly too light."}, "notes": ["A carrier's mass is the harmonic mean over directions.", "The distance to the next band is the least at one k-point, among the states within 0.1 eV of the edge.", "Coordinates of k are in the reciprocal axes of the conventional cell.", "The remaining notes are on the crystal's structure and ground state.", "r²SCAN+rVV10 puts Cu's and Ag's filled d levels too high, so such a compound's gap is typically 0.6 to 1.1 eV too narrow, and can close."], "values": {"electron_mass_mₑ": 0.7, "electron_masses_by_direction_mₑ": {"along b": 0.48, "at 6° from c": 0.63, "at 6° from the normal to the bc plane": 1.6}, "electron_density_of_states_mass_mₑ": 0.85, "effective_density_of_conduction_states_at_300_K_per_cm3": 2e+19, "conduction_bottom_at": "zone-boundary point k = (1, 0, 0)", "distance_to_the_next_conduction_band_eV": 0.23, "hole_mass_mₑ": 0.47, "hole_masses_by_direction_mₑ": {"along b": 0.25, "at 7° from the normal to the ab plane": 0.49, "at 7° from a": 2.2}, "hole_density_of_states_mass_mₑ": 0.66, "effective_density_of_valence_states_at_300_K_per_cm3": 1.4e+19, "valence_top_at": "zone-boundary point k = (1, 0, −0.5)", "distance_to_the_next_valence_band_eV": 0.14}, "structure": {"cell": {"a": 18.871, "b": 4.127, "c": 8.186, "beta": 105}, "sites": [["K", "2a", 0, 0, 0], ["Ag", "4i", 0.3125, 0, 0.6763], ["Y", "2c", 0, 0, 0.5], ["Y", "4i", 0.3294, 0, 0.1828], ["Se", "4i", 0.1601, 0, 0.5622], ["Se", "4i", 0.1741, 0, 0.072], ["Se", "4i", 0.4846, 0, 0.2627]], "relaxed_in": "r²SCAN+rVV10", "starting_structure": "a calculated one from the Alexandria database"}, "ground_state": {"method": "r²SCAN+rVV10", "program": "dft", "energy_above_hull_meV_per_atom": 58, "magnetic_order": "none"}, "run_times": {"this_property": ["r²SCAN+rVV10 single point with band energies, 5 runs (12 atoms, 36 k-points): from 5 s (bands at 58 k-points) to 30 s (bands at 320 k-points) on 16 vCPUs, summing to 89 s.", "r²SCAN+rVV10 single point with band energies (12 atoms, 36 k-points, bands at 14 k-points): 12 s on 4 vCPUs (Intel Xeon).", "BoltzTraP2, band interpolation and Boltzmann transport (12 atoms, 6 bands, 576 irreducible k-points): 42 s on 4 vCPUs (AMD EPYC).", "Together these used 27 vCPU-minutes."]}}